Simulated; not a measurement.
{"formula": "As2O3", "space_group": "P2_1/c", "property": "the gap's shift by zero-point motion and by warming, and its slope", "method": {"name": "the gap with temperature, starting from the crystal as relaxed in r²SCAN+rVV10", "program": "VASP 6.6.1; our DFT code; the learned potential PET-OMAD", "settings": {"functional": "r2SCAN"}, "run_in": "r²SCAN", "in_general": "Second-order perturbation theory (Allen, Heine and Cardona, non-adiabatic) shifts the ground state's band edges by PBEsol's or r²SCAN's harmonic phonons, corrected for long polar waves. Thermal expansion comes from a learned potential, which relaxes the crystal itself, and its effect from the ground state's method. Anharmonicity, spin–orbit coupling and excitons are omitted. PBE's zero-point shifts mostly lie within 25% of measured ones (Miglio and others, 2020), and slopes are usually too gentle. A run that names no functional takes r²SCAN where the tool allows that for the crystal, and otherwise PBEsol. In our tests on 15 crystals, r²SCAN's zero-point shifts were 40% over measured ones at the median. PBEsol's shifts are ABINIT's or Quantum ESPRESSO 7.5's, with our own pseudopotentials. r²SCAN's are VASP's, from displaced supercells. Our scripts join the sums and work out α, the expansion, supercells' force constants and, outside ABINIT, the longest waves."}, "values": {"zero-point_shift_of_the_gap_with_r²SCAN's_phonons_in_meV": null, "shift_of_the_gap_at_300_K_from_the_static_crystal's_with_r²SCAN's_phonons_in_meV": null, "change_of_the_gap_with_temperature_near_300_K_with_r²SCAN's_phonons_in_meV/K": null, "change_of_the_gap_with_temperature_near_300_K_at_a_fixed_lattice_with_r²SCAN's_phonons_in_meV/K": -0.976, "zero-point_shift_of_the_gap_at_a_fixed_lattice_with_r²SCAN's_phonons_in_meV": -447, "shift_of_the_gap_at_300_K_at_a_fixed_lattice_with_r²SCAN's_phonons_in_meV": -637, "band_gap_at_300_K_with_r²SCAN's_phonons_in_eV": null, "Fröhlich_coupling_α_of_the_more_strongly_coupled_carrier_with_r²SCAN's_phonons": 3.3}, "structure": {"cell": {"a": 4.525, "b": 12.846, "c": 6.68, "beta": 127.92}, "sites": [["As", "4e", 0.1551, 0.1481, 0.1493], ["As", "4e", 0.2852, 0.099, 0.7412], ["O", "4e", -0.0005, 0.5998, 0.6564], ["O", "4e", 0.1408, 0.2177, 0.5678], ["O", "4e", 0.313, 0.6399, 0.4491]], "relaxed_in": "r²SCAN+rVV10", "starting_structure": "a measured one from the Crystallography Open Database"}, "notes_on_the_results": {"notes": ["The gap with temperature, by the non-adiabatic theory of Allen, Heine and Cardona in VASP, with r²SCAN's electrons and harmonic phonons in the ground state's own cell. Between the ground state's band edges this calculation has a gap of 4.19 eV.", "At a fixed lattice, zero-point motion moves the valence edge (at a point near k = (0.09, 0.06, 0.02)) by +248 meV and the conduction edge (at a point near k = (0.37, 0, −0.62)) by −199, and so the gap by −447. At 300 K these are +348, −289 and −637 meV.", "For comparison, the long-range field of polar phonons alone would bind a hole by 211 meV (α = 3.3, with ⟨√m⟩² = 3 electron masses), and an electron by 118 meV (α = 1.8, with ⟨√m⟩² = 0.92 electron masses). That is Fröhlich's αħω, with ε∞ = 3.8, ε₀ = 7.2 and a mean polar phonon of 66 meV. The Born charges and ε∞ are by perturbation theory in our DFT code, with r²SCAN.", "The phonons' mean energy is 45 meV. The atoms' root mean square displacements along one axis at 0 and 300 K are, in pm: O 6.5 and 14.0; As 4.3 and 11.5.", "The thermal expansion is left out, since in the learned potential PET-OMAD, which relaxes the structure in place of DFT, some modes change so steeply with strain that the approximation fails by 300 K, as it does near a soft mode or in a very anharmonic crystal. Taken at face value it gives a mean linear coefficient of 55.6 × 10⁻⁶/K.", "Without the expansion there are no totals. At a fixed lattice, the gap changes by −0.976 meV/K near 300 K.", "The phonons were calculated in one supercell, of 120 atoms and with one wave vector for its electrons, and interpolated to a mesh of 20×6×12, with a correction for longer polar waves. Halving that mesh moves the shifts at 0 and 300 K by 8 and 3 meV, and the slope by 0.02 meV/K. The sum's broadening, of 20 meV, makes the polar phonons' part of the slope a tenth or two too steep. A few long sound waves come out imaginary or next to zero from the interpolation, and the imaginary ones are left out.", "In a first supercell, of 80 atoms, a phonon branch came out imaginary or nearly so between the calculated wave vectors, so the run was repeated in one of 120 atoms, whose result this is. The first supercell's shifts at a fixed lattice, at 0 and 300 K, were −445 and −717 meV, with a slope of −1.249 meV/K."]}, "run_times": {"this_calculation": ["Our DFT code, r²SCAN single point (20 atoms, 30 k-points): 12 s on 4 vCPUs (AMD EPYC).", "Our DFT code, r²SCAN DFPT permittivity and Born charges with their ground state (20 atoms, 30 k-points, 288-point k-mesh for the field's response in a reduced basis): 3.8 min on 16 vCPUs (AMD EPYC).", "The learned potential PET-OMAD, relaxation, and quasi-harmonic phonons in supercells (20-atom unit cell): 2.9 min on 16 vCPUs (AMD EPYC).", "Our DFT code, r²SCAN+rVV10 single point with band energies, 5 runs (20 atoms, 30 k-points): from 18 s to 30 s (both of those: bands at 1 k-point) on 4 vCPUs, summing to 2.0 min."]}}